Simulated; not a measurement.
{"material": "amorphous Si₃N₄", "defect": "Yb in place of Si", "method": "These results are calculated by density functional theory, in the hybrid HSE06 unless a key names another functional. The film is modelled by 6 periodic cells, with no surface, which were chosen from 32 for a low energy, a wide gap and few dangling bonds. First learned NEP potentials quenched them from the melt at about 20 K/ps and a chosen density, with springs against gas molecules, and the learned PET-MAD-S 1.6 annealed those. r²SCAN then aged each by keeping whichever of over 100 local disturbances lowered it, and r²SCAN+rVV10 relaxed it to zero stress. Plain r²SCAN then relaxed its atoms once more. Each site is a random Si atom of a cell. The film only relaxes about the defect, and isn't melted or annealed with it, so an impurity that was there during growth may be bonded otherwise. Our plane-wave PAW DFT code relaxed each charge at fixed volume and spin, first in r²SCAN (500 eV) from distorted starts and from the neighbouring charges' structures, and then in HSE06 (450 eV) from the best of those, at Γ. Spin–orbit coupling and zero-point motion are left out. Charged cells have Kumagai and Oba's correction, and vertical levels that of Gake et al., both in our own code, with the film's dielectric constants from perturbation theory in r²SCAN, at Γ in one to three of its cells.", "known_error": "In our tests, mostly on vacancies, H and main-group guests in oxides and nitrides, a site's thermodynamic level in HSE06 moved by 0.05 eV in VASP at the same structures (root mean square), by 0.2 in a cell four times as large, and by 0.2 with 60% more starts, which moved a mean of six sites by 0.1. Most hardly moved, and a few by 1 eV or more. Those starts moved HSE06's vertical levels by 0.4 eV, and formation energies in both HSE06 and r²SCAN by 0.2, apart from two sites in Si₃N₄. Where we compared them, HSE06's gaps of such cells lay from about 1.5 eV under measured ones (SiO₂ and AlN) to about 1 over (Nb₂O₅), so whether a level near an edge is in a real film's gap isn't settled.", "check_against_measurements": "We found no measured level of an identified defect in an amorphous nitride. In HSE06, eleven vertical levels in amorphous oxides were 0.9 eV from measured absorption, photoemission and detrapping energies (root mean square), which misses our bar of 0.6, though an absorption also has the attraction that these leave out. The error in a change was 1.2 eV, against 2.1 for predicting none. HSE06's thermodynamic levels in two silicate glasses failed against redox potentials in melts: under 80% of pairs were in order, and changes were worse than predicting none. A melt compensates each charge and these cells don't, and the errors follow the defect's charge, by about 1 eV for each unit.", "warnings": ["Where a relaxed state has an unpaired hole on the film's anions, its spin was only tried parallel to the 4f shell's."], "definitions": "A level is the Fermi level at which two relaxed charges are equal in energy, whatever barrier lies between them. A vertical level keeps the atoms of its first charge, and has no attraction between electron and hole. Each method's edges are its own highest filled and lowest empty levels of the same cell with nothing added. They can be tail states, and they and the film's own traps can lie on the miscoordinated atoms that a fast quench leaves. U is the level at which a charge gains an electron less that at which it loses one. It is given only at sites where every carrier is on or beside the defect, and the spin on the Yb changes in both steps with no bond between anions made or broken, so its mean needn't be the difference of the mean levels. A carrier counts as spread if under about half of it lies in a sphere of 15 atoms' volume. So small a cell can't hold a shallow, hydrogen-like state. A state with no unpaired electron is spin-restricted. Each method has its own state of each charge, which is the lowest that it found, except that one with a spread carrier has to be 0.7 eV lower to count, and one with a carrier trapped elsewhere 0.5 eV. Charges that weren't tried can be lower, as the film itself can trap further carriers. A bond is any contact within 0.45 Å of the covalent radii's sum that no third atom bridges at over 80°. Formation energies have the Fermi level at the method's own valence edge, and exchange atoms with fcc Yb and Si. They leave out what the glass itself gained, where undoing the defect shows a gain. If the Yb held all the change, its formal valence would be the charge plus 4. An atom's spin or share is that in its Voronoi cell.", "charges_tried": ["0", "−1", "−2"], "site": "4 of 6", "place_angstrom": [4.19, 7.75, 2.26], "bonds_of_the_Si_that_was_there_in_r2scan": "N at 1.74, N at 1.75, N at 1.77, N at 1.79 Å", "the_host_cells_atoms_by_number_of_bonds_in_r2scan": {"N": {"2": 3, "3": 56, "4": 5}, "Si": {"4": 46, "5": 2}}, "structure_before_relaxing_made_from_the_r2scan_host": {"lattice_angstrom": [[10.895, -0.11, -0.23], [-0.111, 10.593, 0.037], [-0.231, 0.037, 10.568]], "positions_angstrom": {"N1": [8.18, 4.23, 0.93], "N2": [6.52, 0.1, 9.46], "N3": [7.82, 9.2, 4.79], "N4": [3.16, 2.53, 0.58], "N5": [0.16, 4.86, 8.09], "N6": [5.73, 0.32, 6.84], "N7": [5.23, 3.56, 2.25], "N8": [5.9, 0.13, 4.06], "N9": [1.57, 10.33, 7.78], "N10": [7.11, 6.58, 0.59], "N11": [5.29, 4.15, 7.15], "N12": [2.09, 9.65, 10.44], "N13": [7.27, 9.54, 2.02], "N14": [4.32, 7.58, 6.56], "N15": [3.23, 3.65, 5.17], "N16": [2.48, 4.24, 2.72], "N17": [7.47, 2.34, 8.16], "N18": [1.25, 0.19, 2.22], "N19": [9.86, 2.35, 6.88], "N20": [9.54, 6.27, 9.98], "N21": [8.59, 1.46, 0.4], "N22": [4.88, 6.47, 9.06], "N23": [1.02, 7.09, 6.51], "N24": [9.58, 3.28, 4.01], "N25": [4.81, 5.26, 4.49], "N26": [6.9, 1.74, 2.34], "N27": [1.92, 1.7, 6.45], "N28": [6.91, 8.38, 7.76], "N29": [8.71, 10.39, 7.96], "N30": [4.51, 9.2, 8.72], "N31": [4.66, 8.19, 0.63], "N32": [4.71, 6.1, 1.79], "N33": [8.92, 7.16, 2.11], "N34": [7.29, 5.13, 8.63], "N35": [2.18, 9.92, 4.8], "N36": [9.76, 3.53, 9.56], "N37": [10.87, 2.75, 1.55], "N38": [7.17, 5.26, 3.31], "N39": [8.37, 8.78, 10.25], "N40": [5.85, 2.62, 10.38], "N41": [7.79, 4.11, 5.99], "N42": [1.22, 1.8, 4.05], "N43": [1.27, 2.48, 8.97], "N44": [5.33, 8.03, 3.6], "N45": [9.33, 7.93, 6.5], "N46": [3.6, 4.05, 9.38], "N47": [-0.28, 8.82, 8.97], "N48": [2.66, 8.55, 2.48], "N49": [1.31, 4.8, 0.21], "N50": [10.42, 10.21, 5.78], "N51": [2.99, 6.85, 4.39], "N52": [9.47, 0.51, 3.03], "N53": [5.72, 2.46, 4.88], "N54": [2.82, 5.52, 7.28], "N55": [0.02, 5.5, 2.73], "N56": [2.38, 7.81, 8.79], "N57": [3.78, 1.49, 3.0], "N58": [8.13, 1.24, 5.53], "N59": [3.88, 1.31, 8.79], "N60": [9.49, 5.95, 4.81], "N61": [0.95, 4.51, 5.32], "N62": [0.29, 7.95, 4.06], "N63": [0.25, 8.2, 1.18], "N64": [6.75, 6.78, 5.57], "Si65": [7.53, 9.54, 8.91], "Si66": [2.08, 3.61, 10.06], "Si67": [6.29, 0.96, 5.51], "Si68": [5.5, 5.11, 2.94], "Si69": [5.27, 7.87, 7.98], "Si70": [10.62, 7.15, 2.35], "Si71": [8.03, 5.71, 1.96], "Si72": [4.94, 7.01, 5.02], "Si73": [5.34, 6.65, 0.23], "Si74": [1.35, 0.1, 6.06], "Si75": [7.65, 8.09, 6.18], "Si76": [7.79, 5.53, 4.99], "Si77": [4.2, 5.05, 8.19], "Si78": [5.13, 0.16, 8.33], "Si79": [10.46, 7.28, 5.35], "Si80": [6.63, 3.06, 1.33], "Si81": [-0.21, 3.17, 8.38], "Si82": [4.85, 3.74, 5.55], "Si83": [8.1, 0.59, 1.91], "Si84": [1.75, 2.88, 5.28], "Si85": [2.38, 0.58, 3.5], "Si86": [2.02, 8.28, 4.08], "Si87": [7.11, 1.65, 9.69], "Si88": [3.44, 8.7, 9.91], "Si89": [10.62, 5.05, 9.49], "Si90": [6.99, 3.97, 7.55], "Si91": [8.9, 2.9, 5.45], "Si92": [9.89, 9.35, 7.28], "Si93": [9.53, 2.9, 0.5], "Si94": [7.93, 5.56, 10.0], "Si95": [7.91, 8.21, 1.15], "Si96": [9.12, -0.08, 4.68], "Si97": [0.98, 4.37, 1.87], "Si98": [1.35, 9.15, 8.96], "Si99": [2.68, 7.22, 7.19], "Si100": [3.54, 2.98, 2.14], "Si101": [11.0, 1.32, 2.58], "Si102": [2.93, 5.1, 4.26], "Si103": [5.48, 1.63, 3.37], "Si104": [6.51, 9.3, 3.63], "Si105": [1.56, 9.36, 1.39], "Si106": [1.18, 5.39, 6.84], "Si107": [2.27, 1.35, 8.1], "Si108": [10.42, 4.69, 4.07], "Si109": [8.53, 1.32, 7.27], "Si110": [9.9, 7.98, 10.1], "Si111": [4.21, 2.55, 9.93], "Yb112": [4.19, 7.75, 2.26]}}, "gap_in_hse06_ev": 4.14, "gap_in_r2scan_ev": 3.26, "levels": [{"charges": "0/−1", "above_valence_edge_in_hse06_ev": 0.7, "below_conduction_edge_in_hse06_ev": 3.44, "above_valence_edge_in_r2scan_ev": 0.18, "notes_on_hse06": ["Here a carrier lies mainly on the film's atoms beyond the defect's first neighbours at charge 0, in a trap that the film has anyway or that the defect made."]}, {"charges": "−1/−2", "above_valence_edge_in_hse06_ev": 3.65, "below_conduction_edge_in_hse06_ev": 0.49, "above_valence_edge_in_r2scan_ev": 2.47}], "vertical_levels": [{"from_charge": "−1", "to_charge": "−2", "above_valence_edge_in_hse06_ev": 4.58, "below_conduction_edge_in_hse06_ev": -0.45, "notes_on_hse06": ["Here it lies within the conduction band."]}, {"from_charge": "−2", "to_charge": "−1", "above_valence_edge_in_hse06_ev": 2.59, "below_conduction_edge_in_hse06_ev": 1.55}], "states_in_hse06": [{"charge": "0", "unpaired_electrons": 2, "carriers": "some trapped elsewhere in the film", "lowest_of_the_charges_tried_at_fermi_levels": "below 0.70 eV", "formation_energy_in_r2scan_ev": 1.19, "bonds_of_the_added_Yb": "N at 2.14, N at 2.16, N at 2.19, N at 2.27, N at 2.28 Å", "atoms_with_most_spin": [{"atom": "Yb112", "spin": 0.97}, {"atom": "N6", "spin": 0.74, "from_the_added_atom_angstrom": 6.0, "bonds": "Si at 1.65, Si at 1.69 Å"}, {"atom": "N17", "spin": 0.12, "from_the_added_atom_angstrom": 8.0, "bonds": "Si at 1.73, Si at 1.74, Si at 1.82 Å"}], "unpaired_electrons_tried_in_either_method": [2], "starts": {"HSE06": 3, "r²SCAN": 8}, "largest_force_ev_per_angstrom": 0.041, "relaxed_positions_of_atoms_that_moved_over_0.15_angstrom": {"N6": [5.87, 0.44, 6.91], "N7": [5.19, 3.35, 2.42], "N18": [1.09, 0.36, 2.05], "N22": [4.93, 6.43, 8.92], "N30": [4.46, 9.21, 8.56], "N31": [4.69, 8.04, 0.41], "N32": [4.98, 5.69, 1.5], "N35": [2.08, 9.91, 4.92], "N44": [5.55, 7.97, 3.76], "N48": [2.49, 9.13, 2.66], "N51": [2.63, 6.82, 4.08], "N62": [0.11, 8.07, 4.06], "N64": [6.92, 6.69, 5.68], "Si72": [5.3, 6.95, 5.09], "Si73": [5.41, 6.56, 0.11], "Si85": [2.33, 0.32, 3.36], "Si86": [1.83, 8.37, 4.1], "Si102": [2.77, 5.11, 4.23], "Si105": [1.44, 9.5, 1.34], "Yb112": [3.97, 7.53, 2.38]}}, {"charge": "−1", "unpaired_electrons": 1, "carriers": "on or beside the defect", "lowest_of_the_charges_tried_at_fermi_levels": "above 0.70 eV and below 3.65 eV", "formation_energy_in_r2scan_ev": 1.37, "correction_included_in_hse06_ev": -0.05, "bonds_of_the_added_Yb": "N at 2.13, N at 2.14, N at 2.20, N at 2.27, N at 2.28 Å", "atoms_with_most_spin": [{"atom": "Yb112", "spin": 0.97}], "other_minima": [{"uncorrected_energy_over_this_in_hse06_ev": 0.45, "unpaired_electrons": 1}], "unpaired_electrons_tried_in_either_method": [1], "starts": {"HSE06": 2, "r²SCAN": 10}, "largest_force_ev_per_angstrom": 0.037, "relaxed_positions_of_atoms_that_moved_over_0.15_angstrom": {"N7": [5.19, 3.35, 2.42], "N18": [1.08, 0.36, 2.06], "N31": [4.67, 8.03, 0.44], "N32": [4.99, 5.69, 1.51], "N35": [2.07, 9.92, 4.92], "N44": [5.56, 7.96, 3.77], "N48": [2.49, 9.12, 2.66], "N51": [2.62, 6.81, 4.1], "N62": [0.11, 8.06, 4.07], "N64": [6.93, 6.69, 5.69], "Si72": [5.3, 6.95, 5.11], "Si73": [5.4, 6.55, 0.12], "Si85": [2.33, 0.33, 3.37], "Si86": [1.83, 8.37, 4.11], "Si102": [2.78, 5.11, 4.24], "Si105": [1.45, 9.49, 1.35], "Yb112": [3.98, 7.51, 2.4]}}, {"charge": "−2", "unpaired_electrons": 0, "carriers": "on or beside the defect", "lowest_of_the_charges_tried_at_fermi_levels": "above 3.65 eV", "formation_energy_in_r2scan_ev": 3.84, "correction_included_in_hse06_ev": 0.21, "bonds_of_the_added_Yb": "N at 2.14, N at 2.19, N at 2.25, N at 2.28, N at 2.96, Si at 3.00 Å", "other_minima": [{"uncorrected_energy_over_this_in_hse06_ev": 0.09, "unpaired_electrons": 0}], "unpaired_electrons_tried_in_either_method": [0], "starts": {"HSE06": 2, "r²SCAN": 10}, "largest_force_ev_per_angstrom": 0.042, "relaxed_positions_of_atoms_that_moved_over_0.15_angstrom": {"N1": [8.47, 4.47, 0.8], "N7": [4.97, 3.3, 2.66], "N10": [7.21, 6.72, 0.44], "N12": [2.16, 9.43, 10.44], "N16": [2.33, 4.2, 2.7], "N18": [1.07, 0.29, 2.05], "N20": [9.63, 6.36, 9.79], "N22": [5.01, 6.3, 8.82], "N26": [6.77, 1.86, 2.25], "N30": [4.6, 9.05, 8.83], "N31": [4.39, 7.37, 0.43], "N32": [5.62, 4.96, 1.19], "N35": [2.06, 9.87, 4.92], "N38": [7.3, 5.18, 3.32], "N44": [5.64, 7.93, 3.75], "N46": [3.5, 3.98, 9.22], "N48": [2.5, 9.06, 2.68], "N51": [2.54, 6.75, 4.23], "N54": [2.86, 5.5, 7.1], "N56": [2.4, 7.79, 8.57], "N57": [3.65, 1.3, 3.01], "N62": [0.1, 8.07, 4.06], "N64": [6.99, 6.7, 5.72], "Si68": [5.64, 4.9, 2.99], "Si72": [5.38, 6.96, 5.1], "Si73": [5.54, 6.26, -0.01], "Si77": [4.19, 4.98, 8.05], "Si80": [6.13, 3.2, 1.32], "Si83": [8.01, 0.72, 1.91], "Si85": [2.31, 0.24, 3.36], "Si86": [1.83, 8.32, 4.12], "Si88": [3.45, 8.36, 9.87], "Si94": [8.07, 5.6, 9.95], "Si99": [2.76, 7.21, 7.0], "Si100": [3.35, 2.83, 2.27], "Si102": [2.56, 5.07, 4.26], "Yb112": [3.93, 7.32, 2.51]}}]}